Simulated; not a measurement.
{"formula": "PaRuV2O8", "space_group": "Cmmm", "property": "magnetic ground state among collinear orders", "method": {"name": "r²SCAN+U (U = 1 eV on V)", "program": "dft", "known_error": "On oxides and halides with a U in our tests, it told rightly whether a magnet has a net moment or is an antiferromagnet in 158 of 184, missed measured ordered moments by 0.3 μB on average, and gave an order to 10 of 11 that really have none."}, "notes": ["The moments are spins alone, and a site's is that within a sphere whose radius is about 0.4 of its atom's shortest bond. That holds only a third to three quarters of a 4d or 5d ion's spin.", "A label such as O2 counts that element's sites, in the structure's order.", "The values with spin–orbit coupling rest on a further run, with no atom moved and the spins started along c. All the others leave it out.", "Few compounds of Pa have been made, so a missing competing phase is likelier than usual.", "The magnetic orders were compared without spin–orbit coupling, which is strong on Ru, and can change which is lowest."], "caution": "Some of these results are doubtful; see the notes after them.", "values": {"magnetic_order": "antiferromagnetic", "kind_of_order_is_decided_in_this_method": true, "net_moment_μB_per_formula_unit": 0.0, "site_moments_μB": {"Ru": [0.61, -0.61], "V": [0.82, -0.82], "O2": [0.04, -0.04], "O3": [0.05, -0.05, 0.0]}, "with_spin_orbit": {"sizes_of_spin_moments_μB": {"Ru": 0.61, "V": 0.82}}, "without_it_on_the_same_k_points": {"sizes_of_spin_moments_μB": {"Ru": 0.61, "V": 0.82}}, "list_of_orders": [{"order": "spins opposed in all of the V–V pairs at 2.91 Å, none at 3.27 Å, half of the Ru–V pairs at 3.62 Å and all of the Ru–Ru pairs at 4.69 Å", "energy_meV_per_magnetic_atom": -15.0}, {"order": "the ground state's order (spins opposed in all of the V–V pairs at 2.91 Å, none at 3.27 Å, half of the Ru–V pairs at 3.62 Å and half of the Ru–Ru pairs at 4.69 Å)", "energy_meV_per_magnetic_atom": -14.6}, {"order": "spins opposed in none of the V–V pairs at 2.91 Å, none at 3.27 Å, half of the Ru–V pairs at 3.62 Å and all of the Ru–Ru pairs at 4.69 Å", "energy_meV_per_magnetic_atom": -11.3}, {"order": "Ru opposed to V (spins opposed in none of the V–V pairs at 2.91 Å, none at 3.27 Å, all of the Ru–V pairs at 3.62 Å and none of the Ru–Ru pairs at 4.69 Å)", "energy_meV_per_magnetic_atom": -7.4}, {"order": "parallel spins", "energy_meV_per_magnetic_atom": 0}]}, "structure": {"cell": {"a": 6.647, "b": 6.67, "c": 6.134}, "sites": [["Pa", "2a", 0, 0, 0], ["Ru", "2d", 0, 0, 0.5], ["V", "4l", 0, 0.5, 0.2671], ["O", "4g", 0.3168, 0, 0], ["O", "4h", 0.3029, 0, 0.5], ["O", "8n", 0, 0.2188, 0.2707]], "relaxed_in": "r²SCAN+U (U = 1 eV on V)", "starting_structure": "a calculated one from the Alexandria database"}, "ground_state": {"method": "r²SCAN+U", "program": "dft", "energy_above_hull_meV_per_atom": 59}, "notes_on_the_results": {"notes": ["By their coarse meshes of k-points, the list's energies can be several meV off.", "Spins are opposed in all of the V–V pairs at 2.86 Å and in none at 3.28 Å. The spins form alternating (111) layers, 1.0 to 1.7 Å apart.", "This is the lowest state found from 16 collinear starts. The list's distances and energies, per Ru or V atom, are from rougher runs with fewer k-points, on the structure relaxed from parallel spins. With the two compared states relaxed and with the full k-points, this state lies 22 meV per Ru or V atom below parallel spins. The order that is lowest in the list has no final run to set against this one, so the pattern of the opposed spins is in doubt. The list leaves out further states, from −11.1 up. In the list, the state at −7.4 is a metal.", "In its magnetic order, a distortion shifts atoms by up to 0.02 Å, which is averaged out in the structure that is given. Before that averaging, V has 6 O at 1.85 to 2.05 Å.", "The electrons with a U may settle in several states, and this is the lowest that a search found in this cell.", "The crystal has moments on Ru, which has no U, and in our tests on such compounds the gap in r²SCAN+U was typically a third of HSE06's."]}}